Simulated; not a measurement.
{"formula": "SrIr4In6", "space_group": "I-42m", "property": "orbital make-up of the electronic states", "method": {"name": "r²SCAN, with Löwdin's projections of the states", "program": "our DFT code", "known_error": "In our tests on 61 crystals, our DFT code and VASP agreed within 0.05 eV on a centre and 1 point on a share nine times in ten, but another choice of orbitals often changes a share by 10 to 60% of itself, and typically moves a centre by 0.1 eV, or by 0.3 for an early metal's d and 0.7 for a metal's p."}, "notes": ["Our DFT code projects the states on free atoms' orbitals, made orthogonal by Löwdin's method, and our own script averages over energy, so counts and shares are approximate.", "A shell's centre is the mean energy of the middle 80% of its filled states, over all its element's atoms, and its marks are the means around their 10% and 90% points. Its count includes its share of the bonds, so a formally empty shell has one too.", "Energies are from the Fermi level, and states are counted down to −12 eV, or −17 for In 5s and In 5p. A shell may have gaps between its marks, so its centre is a mean and needn't be a level. Weight in a distant band can pull a mark far out, and the centre too.", "Densities of states are of both spins, and are converged to about 5%, except beside narrow peaks and in dips. Those at the Fermi level are averaged over about 0.1 eV, so beside a steep edge they take in its tail.", "The rest of the states lies in shells that aren't named, such as most elements' outer s, or in no orbital, as between the atoms. Most metals' empty p shells aren't projected on, so their neighbours' counts and shares take in part of that weight.", "The empty d shell of Sr is projected on for the shares, and not for the counts.", "The d shell of Sr is wide enough to take in part of the neighbours' states, so its weight at the Fermi level can be too high.", "These states are calculated without spin–orbit coupling, which would split In 5p and Ir 5d."], "structure": {"cell": {"a": 6.981, "c": 9.975}, "sites": [["Sr", "2a", 0, 0, 0], ["Ir", "8i", 0.1647, 0.1647, 0.4223], ["In", "4c", 0, 0.5, 0], ["In", "8i", 0.1842, 0.1842, 0.7082]], "relaxed_in": "r²SCAN", "starting_structure": "a calculated one from the Alexandria database"}, "values": {"filled_shells": {"Ir 5d": {"electrons_per_atom": 8.2, "centre_eV": -2.22, "lower_mark_eV": -4.5, "upper_mark_eV": -0.7}, "In 5s": {"electrons_per_atom": 1.2, "centre_eV": -5.36, "lower_mark_eV": -7.9, "upper_mark_eV": -1.6}, "In 5p": {"electrons_per_atom": 1.9, "centre_eV": -3.0, "lower_mark_eV": -6.8, "upper_mark_eV": -0.5}}, "states_at_the_fermi_level_per_eV_per_atom": 0.64, "mean_states_per_eV_per_atom_in_ranges_from_the_fermi_level": {"−1.5 to 0 eV": 0.99, "−0.3 to 0 eV": 0.73, "0 to 0.3 eV": 0.56, "0 to 1.5 eV": 0.31}, "shares_at_the_fermi_level_percent": {"In 5p": 46, "Ir 5d": 39, "In 5s": 6, "Sr 4d": 4, "the rest": 5}, "states_at_the_fermi_level_per_eV_per_atom_of_its_element": {"Sr 4d": 0.29, "Ir 5d": 0.69, "In 5s": 0.065, "In 5p": 0.54}}, "ground_state": {"method": "r²SCAN", "program": "our DFT code", "energy_above_hull_meV_per_atom": 32, "magnetic_order": "none"}, "notes_on_the_results": {"notes": ["Within 1.5 eV of the Fermi level the density of states, per eV and atom and averaged over about 0.1 eV, is highest (1.60) at −1.10 eV. It stays above half of that from −1.68 to −0.63 eV, which reaches beyond those 1.5 eV. Within 1.5 eV of the Fermi level it is lowest (0.009) at +0.85 eV."]}, "run_times": {"this_property": ["Our DFT code, r²SCAN single point with density of states, 2 runs (11 atoms, 7×7×7 k-mesh, 13×13×13 k-mesh for the density of states): 53 s each on 16 vCPUs (AMD EPYC).", "Of these, the runs added for the analysis of the shells (methods run: r²SCAN) used 14 vCPU-minutes.", "Of these, the runs added for the analysis of the Fermi level (methods run: r²SCAN) used 14 vCPU-minutes.", "A calculation may also rest on runs that weren't added for it."]}}